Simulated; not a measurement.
{"material": "amorphous SiO₂/largely crystalline HfO₂ with an oxide layer of 75% Ti and 25% Dy", "family": "dipole layers between amorphous silica and largely crystalline hafnia", "design": {"dopant": "Dy", "codopant": "Ti", "share": 75}, "added_cations_1e14_per_cm2": {"Dy": 1.81, "Ti": 5.44}, "method": "Learned potentials made this structure. NEP89 quenched the two films, and PET-MAD relaxed them, and then, with every mass set to 25 u, melted the middle of the stack at 5000 K, held it at 3200 K for 4.5 ps, cooled it to 1400 K in 9 ps and then to 100 K, and relaxed it. r²SCAN in our DFT code at 500 eV (PAW, Γ point, dipole correction) then relaxed it for up to 12 steps, towards 0.12 eV/Å. Atoms tagged 0 stayed where the potentials put them, and those tagged 2 moved as one body. The undoped stacks' and crystalline oxides' values were calculated beforehand in our DFT code, with the same PAW files. A threshold shift is the vacuum step of a blank, which is the same stack with a layer of HfO₂, less this stack's. The learned potential is poor for open 4f shells, so it melted Y in place of Dy, and only the DFT relaxation tells the two apart. There Dy is trivalent, with its 4f electrons held in the core, so their levels are left out of the gap.", "check_against_measurements": "This method missed its check: for six elements, differences between mean shifts were 0.32 V off, where 0.25 was allowed and predicting no change gives 0.44. That supports a large change's direction, and not its size. The other quantities are unchecked. Measured with Dy alone, in other stacks: about −0.25 V from a 1 nm cap, of which an unknown share reached the interface (Van Elshocht et al., Journal of Vacuum Science and Technology B 27, 209, 2009). Measured with Ti alone, in other stacks: about +0.25 V for 1 nm of its oxide (Maeng et al., Applied Physics Letters 96, 082905, 2010).", "limits": "There is no silicon channel, gate metal or fixed charge, and the layer was put at the interface by hand. The potentials have no explicit long-range electrostatics. PET-MAD's energies favour large dipoles more than r²SCAN's do, so it probably exaggerates differences between layers. The slab's free faces can set its gap. The melt's height is fixed by an assumed volume for each oxide, which the added thickness mostly repeats.", "note": "This is one small glass. Its step scatters from glass to glass by 0.6 to 1.2 V, depending on the layer, so only the mean of many is a prediction. A state's shares are as our DFT code divides it among the atoms, and another division would give other shares.", "caution": "Some of these results are doubtful; see the notes after them.", "zero_of_the_shifts": "The blank only adds HfO₂ to HfO₂, which should shift nothing, yet its vacuum step lies 0.26 ± 0.05 V from that of the stack with no layer, for an unknown cause. So the zero of these shifts is unsure by about that much, and those from the blank were mostly more negative than the measured ones. This layer's mean shift is negative from the blank and positive from the stack with no layer, so the calculation doesn't show which way it moves a threshold.", "threshold_shift_of_all_cells_V": {"mean": -0.011, "standard_error": 0.064, "cells": 127, "mean_from_the_stack_with_no_layer": 0.257}, "r2SCAN": {"vacuum_step_hafnia_less_silica_eV": -1.502, "slab_gap_eV": 3.019, "highest_filled_state_shares": {"O": 0.95, "Si": 0.0, "Hf": 0.05, "Ti": 0.0, "Dy": 0.0}, "lowest_empty_state_shares": {"O": 0.22, "Si": 0.01, "Hf": 0.03, "Ti": 0.74, "Dy": 0.0}, "threshold_shift_V": -0.023, "largest_force_left_eV_per_angstrom": 0.116, "dopants": {"Dy": {"effective_coordination_number": 5.63, "oxygen_bond_angstrom": 2.284, "share_of_its_oxygens_on_Si": 0.45, "share_of_its_oxygens_on_Hf": 0.55}, "Ti": {"effective_coordination_number": 4.37, "oxygen_bond_angstrom": 1.879, "share_of_its_oxygens_on_Si": 0.46, "share_of_its_oxygens_on_Hf": 0.62}}, "Si_O_Si_bridges": 41, "oxygens_on_one_Si": 15, "O_O_bonds": 0}, "structure_from_the_learned_potentials": {"cell_angstrom": [10.5, 10.5, 29.0], "elements": "O Si Si O O O Si O O O O Si O Si Si O Si Si O O O Si Si O O O O O O O O O Si O O O Si Si O O O Si O O O O Si O Si O Si O O O O Si O O Si Si O O Si Si O O Si O Si O O O Hf O O Hf O O Hf O O O Hf Hf Hf O O Hf O O Hf O O Hf O O O Hf O O O O O O Hf Hf O O O O O O O O O O O Hf Hf O O O O O O Hf Hf O O Hf O O Hf Hf Hf O O O O Hf O Hf Hf Hf O O Ti Ti O O O O O Ti O O Ti O O Dy O O O Ti Dy Ti O", "tags": "11011110011110101111101110110111100101000000001100000110011111001001000012212211222112212211122211111112211121121222122111212212221122222111122111111111111111111111111", "positions_angstrom": [[1.46, 2.612, 9.985], [1.594, 8.026, 9.604], [0.545, 3.571, 9.007], [1.327, 3.61, 12.533], [10.412, 4.618, 10.048], [10.071, 4.34, 15.364], [6.295, 3.06, 11.07], [4.433, 6.752, 5.42], [5.133, 9.379, 5.916], [9.132, 9.429, 10.801], [4.845, 5.469, 9.644], [9.944, 6.02, 10.684], [8.864, 0.408, 12.94], [8.955, 9.348, 7.056], [5.221, 9.883, 12.424], [5.259, 4.156, 5.476], [5.215, 5.176, 13.25], [8.356, 9.511, 12.238], [1.219, 8.816, 13.212], [5.411, 2.107, 10.114], [9.758, 5.736, 12.264], [8.358, 6.497, 8.31], [1.939, 9.817, 12.108], [9.444, 3.02, 12.946], [5.422, 3.875, 12.199], [4.256, 7.725, 7.857], [8.619, 6.495, 9.895], [4.022, 6.147, 12.91], [6.817, 6.023, 8.234], [10.01, 9.896, 15.312], [5.385, 8.686, 13.717], [5.352, 0.794, 13.363], [5.715, 0.553, 9.653], [9.848, 2.943, 8.033], [9.446, 10.3, 8.27], [3.475, 9.674, 12.687], [4.066, 5.213, 5.854], [1.793, 2.346, 11.588], [5.896, 3.523, 7.886], [5.955, 1.586, 5.961], [10.474, 4.151, 5.743], [6.244, 3.152, 6.34], [1.408, 8.662, 8.094], [2.59, 8.597, 5.853], [10.284, 9.016, 6.131], [8.441, 7.936, 7.63], [8.806, 3.729, 16.282], [9.434, 1.492, 10.589], [6.064, 0.06, 6.574], [7.864, 3.404, 6.154], [1.165, 8.214, 6.56], [2.559, 4.74, 5.406], [1.379, 4.453, 7.91], [7.317, 0.39, 9.64], [1.312, 0.828, 12.037], [1.242, 4.994, 6.358], [0.971, 6.608, 6.389], [2.634, 6.779, 9.541], [8.843, 1.806, 12.11], [8.891, 0.167, 9.758], [4.898, 10.2, 10.761], [7.041, 4.145, 10.147], [9.262, 3.897, 6.818], [3.867, 6.323, 8.647], [1.963, 9.245, 10.589], [5.434, 0.229, 8.074], [4.122, 8.143, 6.259], [0.398, 7.271, 10.36], [6.134, 4.733, 8.948], [9.126, 5.378, 7.46], [7.634, 10.082, 6.417], [3.843, 5.244, 7.453], [3.981, 7.281, 17.384], [5.59, 7.45, 21.777], [5.589, 10.173, 21.584], [10.241, 8.094, 14.586], [9.09, 7.45, 21.776], [7.342, 4.964, 23.538], [0.22, 7.411, 18.346], [7.53, 5.892, 19.691], [9.092, 10.173, 21.584], [0.339, 2.523, 23.588], [9.09, 3.671, 23.165], [9.228, 4.671, 19.41], [7.631, 6.779, 17.273], [3.839, 4.964, 23.538], [9.088, 2.199, 21.776], [4.046, 3.721, 16.36], [3.839, 7.772, 23.59], [7.34, 2.522, 23.594], [8.848, 9.934, 19.461], [0.464, 9.055, 19.431], [6.033, 7.251, 15.951], [9.091, 8.92, 23.167], [0.341, 7.772, 23.59], [0.341, 10.215, 23.541], [2.079, 6.32, 18.031], [2.343, 4.718, 19.418], [8.86, 8.316, 18.055], [8.395, 2.283, 15.636], [7.287, 0.922, 19.953], [6.579, 6.018, 13.521], [8.503, 7.314, 15.488], [0.339, 4.965, 23.538], [2.091, 3.67, 23.165], [5.554, 1.884, 19.098], [3.994, 3.543, 19.383], [3.167, 6.174, 15.696], [7.34, 10.213, 23.541], [3.93, 0.775, 19.978], [6.73, 3.485, 19.268], [9.092, 4.924, 21.581], [5.68, 10.426, 18.124], [2.091, 10.173, 21.584], [5.591, 4.924, 21.582], [5.591, 2.199, 21.778], [7.373, 8.778, 20.075], [5.591, 3.671, 23.165], [7.34, 6.335, 22.065], [0.959, 6.129, 14.275], [2.124, 4.033, 16.86], [3.444, 8.758, 18.908], [2.091, 2.198, 21.776], [5.75, 7.394, 18.486], [3.84, 2.523, 23.591], [3.84, 1.084, 22.066], [5.546, 9.189, 19.619], [7.341, 7.772, 23.592], [2.089, 4.924, 21.582], [2.09, 8.92, 23.166], [0.282, 6.064, 19.959], [9.503, 5.863, 17.831], [0.339, 6.334, 22.064], [5.591, 8.92, 23.167], [0.339, 1.084, 22.065], [2.09, 7.45, 21.774], [3.84, 10.214, 23.542], [0.165, 0.945, 19.979], [5.077, 2.217, 17.162], [2.173, 10.236, 19.433], [7.618, 4.809, 16.555], [7.339, 1.084, 22.067], [3.84, 6.335, 22.064], [5.595, 5.127, 19.396], [3.636, 1.952, 15.025], [3.779, 8.801, 16.088], [1.444, 5.679, 16.049], [8.69, 0.465, 15.956], [0.699, 7.502, 16.348], [7.164, 10.128, 15.676], [3.821, 6.091, 20.0], [6.797, 9.543, 11.994], [7.288, 2.173, 11.926], [10.473, 4.476, 13.403], [3.358, 2.267, 12.002], [4.834, 4.107, 14.485], [6.881, 7.595, 14.404], [4.808, 5.233, 17.49], [8.635, 8.284, 13.245], [3.27, 7.775, 14.06], [0.64, 3.522, 19.458], [9.276, 0.64, 17.784], [9.377, 3.286, 17.794], [4.389, 2.345, 13.464], [5.057, 0.142, 15.958], [0.215, 1.914, 18.444], [1.735, 1.068, 17.969]]}, "structure_after_r2SCAN": {"cell_angstrom": [10.5, 10.5, 29.0], "elements": "O Si Si O O O Si O O O O Si O Si Si O Si Si O O O Si Si O O O O O O O O O Si O O O Si Si O O O Si O O O O Si O Si O Si O O O O Si O O Si Si O O Si Si O O Si O Si O O O Hf O O Hf O O Hf O O O Hf Hf Hf O O Hf O O Hf O O Hf O O O Hf O O O O O O Hf Hf O O O O O O O O O O O Hf Hf O O O O O O Hf Hf O O Hf O O Hf Hf Hf O O O O Hf O Hf Hf Hf O O Ti Ti O O O O O Ti O O Ti O O Dy O O O Ti Dy Ti O", "tags": "11011110011110101111101110110111100101000000001100000110011111001001000012212211222112212211122211111112211121121222122111212212221122222111122111111111111111111111111", "positions_angstrom": [[1.445, 2.534, 9.911], [1.616, 8.012, 9.564], [0.545, 3.571, 9.007], [1.466, 3.446, 12.444], [10.467, 4.62, 10.096], [10.322, 4.129, 15.116], [6.303, 2.955, 11.018], [4.433, 6.752, 5.42], [5.133, 9.379, 5.916], [9.187, 9.44, 10.781], [4.853, 5.478, 9.642], [9.968, 6.049, 10.666], [8.973, 0.402, 12.944], [8.955, 9.348, 7.056], [5.238, 9.786, 12.341], [5.259, 4.156, 5.476], [5.233, 4.948, 13.182], [8.398, 9.534, 12.201], [1.258, 8.574, 12.947], [5.428, 1.996, 10.079], [9.856, 5.866, 12.274], [8.358, 6.497, 8.31], [1.973, 9.723, 12.015], [9.467, 3.084, 12.734], [5.341, 3.7, 12.092], [4.256, 7.725, 7.857], [8.615, 6.458, 9.897], [4.059, 5.916, 12.782], [6.817, 6.023, 8.234], [10.19, 9.479, 14.978], [5.435, 8.478, 13.461], [5.316, 0.645, 13.386], [5.734, 0.458, 9.638], [9.848, 2.943, 8.033], [9.446, 10.3, 8.27], [3.482, 9.604, 12.648], [4.066, 5.213, 5.854], [1.843, 2.182, 11.474], [5.896, 3.523, 7.886], [5.955, 1.586, 5.961], [10.474, 4.151, 5.743], [6.244, 3.152, 6.34], [1.408, 8.662, 8.094], [2.59, 8.597, 5.853], [10.284, 9.016, 6.131], [8.441, 7.936, 7.63], [9.012, 3.419, 15.928], [9.415, 1.492, 10.546], [6.064, 0.06, 6.574], [7.864, 3.404, 6.154], [1.165, 8.214, 6.56], [2.559, 4.74, 5.406], [1.379, 4.453, 7.91], [7.329, 0.306, 9.595], [1.279, 0.708, 11.972], [1.242, 4.994, 6.358], [0.971, 6.608, 6.389], [2.619, 6.739, 9.531], [8.849, 1.787, 12.068], [8.9, 0.156, 9.738], [4.92, 10.034, 10.692], [7.033, 4.083, 10.13], [9.262, 3.897, 6.818], [3.867, 6.323, 8.647], [2.074, 9.242, 10.479], [5.434, 0.229, 8.074], [4.122, 8.143, 6.259], [0.381, 7.31, 10.291], [6.134, 4.733, 8.948], [9.126, 5.378, 7.46], [7.634, 10.082, 6.417], [3.843, 5.244, 7.453], [4.168, 6.966, 17.046], [5.769, 7.03, 21.364], [5.768, 9.753, 21.171], [10.301, 7.669, 14.193], [9.269, 7.03, 21.363], [7.521, 4.544, 23.125], [0.33, 7.068, 17.986], [7.694, 5.481, 19.304], [9.271, 9.753, 21.171], [0.518, 2.103, 23.175], [9.269, 3.251, 22.752], [9.396, 4.274, 19.026], [7.758, 6.405, 16.939], [4.018, 4.544, 23.126], [9.267, 1.779, 21.363], [4.142, 3.277, 16.315], [4.018, 7.352, 23.178], [7.518, 2.102, 23.181], [9.03, 9.584, 19.036], [0.642, 8.704, 19.034], [6.154, 7.133, 15.716], [9.27, 8.5, 22.754], [0.519, 7.352, 23.177], [0.52, 9.795, 23.128], [2.225, 6.118, 17.697], [2.411, 4.382, 18.93], [8.985, 7.963, 17.664], [8.683, 2.001, 15.222], [7.492, 0.531, 19.532], [6.622, 5.778, 13.347], [8.595, 6.906, 15.123], [0.518, 4.545, 23.126], [2.269, 3.25, 22.752], [5.771, 1.425, 18.645], [4.126, 3.153, 18.619], [3.288, 5.913, 15.417], [7.519, 9.793, 23.128], [4.106, 0.44, 19.559], [6.87, 3.072, 18.835], [9.27, 4.504, 21.168], [5.921, 9.952, 17.75], [2.27, 9.753, 21.171], [5.769, 4.504, 21.17], [5.769, 1.779, 21.365], [7.603, 8.395, 19.725], [5.769, 3.251, 22.752], [7.518, 5.915, 21.652], [1.192, 5.928, 13.976], [2.213, 3.815, 16.802], [3.654, 8.385, 18.603], [2.269, 1.778, 21.363], [5.931, 6.976, 18.205], [4.019, 2.103, 23.178], [4.019, 0.664, 21.654], [5.774, 8.744, 19.272], [7.519, 7.352, 23.18], [2.268, 4.504, 21.169], [2.269, 8.5, 22.753], [0.488, 5.65, 19.55], [9.644, 5.508, 17.486], [0.518, 5.914, 21.651], [5.77, 8.5, 22.754], [0.517, 0.664, 21.653], [2.268, 7.03, 21.361], [4.019, 9.794, 23.129], [0.323, 0.558, 19.568], [5.346, 1.711, 16.693], [2.372, 9.86, 19.032], [7.798, 4.466, 16.174], [7.518, 0.664, 21.654], [4.018, 5.915, 21.652], [5.757, 4.727, 18.97], [3.41, 1.896, 14.847], [3.843, 8.503, 15.81], [1.607, 5.424, 15.79], [8.923, 0.144, 15.486], [0.77, 7.174, 16.0], [7.394, 9.786, 15.268], [3.971, 5.62, 19.584], [6.862, 9.728, 11.983], [7.281, 2.099, 11.928], [10.63, 4.395, 13.214], [3.405, 2.003, 11.818], [4.905, 3.868, 14.411], [6.986, 7.38, 14.136], [5.073, 4.957, 17.045], [8.608, 8.193, 13.052], [3.259, 7.562, 13.82], [0.771, 3.113, 19.135], [9.477, 0.294, 17.348], [9.552, 2.936, 17.424], [4.322, 2.2, 13.375], [5.283, -0.306, 15.592], [0.391, 1.539, 18.045], [1.927, 0.714, 17.585]]}, "notes_on_the_results": {"known_limit": "Where our DFT code holds a lanthanide's 4f shell in the core, it uses pslibrary's PAW files with an added f projector. That projector was set by agreement with VASP, so a repeat in VASP isn't wholly independent. "}, "run_times": ["melt and quench of 2 cells with the learned potential PET-MAD, 64 runs (167 atoms): 2,048 to 5,146 s each on 4 vCPUs (AMD EPYC, Intel Xeon).", "r²SCAN relaxation in our DFT code, 127 runs (167 atoms): 100 to 1,174 s each on 16 vCPUs (AMD EPYC, Intel Xeon).", "HSE06 single point in our DFT code, 4 runs (167 atoms): 507 to 1,115 s each on 16 vCPUs (AMD EPYC, Intel Xeon)."]}